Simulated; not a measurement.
{"formula": "BaSr2As2", "space_group": "P-3m1", "property": "electronic permittivity and Born charges", "method": {"name": "HSE06 perturbation theory, with the ions held, on the structure from r²SCAN+rVV10", "program": "dft", "known_error": "In our tests of HSE06 on 19 crystals without moments, the electronic permittivity was typically 2% from the measured one, and at worst 35% too low."}, "notes": ["The indices and the reflectance, at normal incidence, hold well below the gap and above the vibrations, and the polarisability is by Clausius and Mossotti's relation. A single permittivity is a mean over directions, and the single index and the reflectance follow from the mean electronic permittivity. The principal indices are listed lowest first, and the birefringence is their spread.", "Tensors have x along a and y in the plane of a and b, and a Born tensor is that of the atom at its site's listed position, with a row for each direction of the field.", "The structure's stability wasn't tested in HSE06.", "The remaining notes are on the crystal's structure and ground state.", "The gap in r²SCAN+rVV10 is typically 20 to 30% too narrow, by our tests."], "structure": {"cell": {"a": 5.116, "c": 7.905}, "sites": [["Ba", "1a", 0, 0, 0], ["Sr", "2d", "1/3", "2/3", 0.3496], ["As", "2d", "1/3", "2/3", 0.7591]], "relaxed_in": "r²SCAN+rVV10", "starting_structure": "a calculated one from the Alexandria database"}, "values": {"electronic_permittivity": 6.41, "refractive_index": 2.53, "principal_refractive_indices": [2.51, 2.51, 2.576], "birefringence": 0.067, "reflectance_below_the_gap": 0.188, "electronic_polarisability_Å3_per_formula_unit": 27.5, "electronic_permittivity_tensor": [[6.3, 0, 0], [0, 6.3, 0], [0, 0, 6.64]], "born_charges_e": [{"site": "Ba", "mean": 2.43, "tensor": [[2.63, 0, 0], [0, 2.63, 0], [0, 0, 2.04]]}, {"site": "Sr", "mean": 1.86, "tensor": [[1.77, 0, 0], [0, 1.77, 0], [0, 0, 2.04]]}, {"site": "As", "mean": -3.08, "tensor": [[-3.08, 0, 0], [0, -3.08, 0], [0, 0, -3.06]]}]}, "ground_state": {"method": "r²SCAN+rVV10", "program": "dft", "energy_above_hull_meV_per_atom": 2, "magnetic_order": "none"}, "run_times": {"this_property": ["HSE06 single point (5 atoms, 36 k-points): 7 s on 16 vCPUs (AMD EPYC).", "HSE06 DFPT permittivity and Born charges with their ground state (5 atoms, 36 k-points, further k-points of its own for the field's response): 59 s on 16 vCPUs (AMD EPYC).", "Together these used 18 vCPU-minutes."]}}